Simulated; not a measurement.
{"formula": "La5Nb2O12", "space_group": "C2/m", "property": "electric field gradients and quadrupole couplings", "method": {"name": "r²SCAN", "program": "dft", "known_error": "In our tests on 74 crystals, none a known magnet or with a U, 83 quadrupole couplings lay typically 10% from the measured ones, but small ones can be far off, and in four salts with nearly degenerate d orbitals Fe's Mössbauer splittings were mostly 1.6 to 3 times too large."}, "notes": ["The gradients are for atoms at rest. Vzz is the tensor's principal value of largest size. A coupling is the size of eQVzz/h, for the isotope's tabulated quadrupole moment Q (Stone, IAEA, INDC(NDS)-0833, 2021). A site's number counts its element's sites in the structure's order.", "The gradients are those of the magnetic state, whose order, uneven filling of the orbitals or slight distortion can give a site a gradient or an asymmetry that the structure's symmetry forbids. Where it makes a site's atoms differ, the largest is given. An NQR line leaves out the hyperfine field of that order, which would split it.", "The remaining notes are on the crystal's structure and ground state.", "r²SCAN can choose the wrong magnetic order, or give one to a crystal that really has none."], "caution": "Some of these results are doubtful; see the notes after them.", "structure": {"cell": {"a": 12.963, "b": 6.119, "c": 7.856, "beta": 107.49}, "sites": [["La", "2a", 0, 0, 0], ["La", "4i", 0.3078, 0, 0.1408], ["La", "4i", 0.3084, 0, 0.6691], ["Nb", "4h", 0, 0.2334, 0.5], ["O", "4i", 0.0016, 0, 0.6853], ["O", "4i", 0.4989, 0, 0.6722], ["O", "8j", 0.1561, 0.2495, 0.0789], ["O", "8j", 0.1577, 0.261, 0.5776]], "relaxed_in": "r²SCAN", "starting_structure": "a calculated one from the Alexandria database"}, "values": {"sites": {"La1": {"Vzz_1e21_V_per_m2": -15.8, "asymmetry": 0.3, "isotope": "139La", "quadrupole_coupling_size_MHz": 78.9, "highest_NQR_line_MHz": 16.8}, "La2": {"Vzz_1e21_V_per_m2": -2.72, "asymmetry": 0.18, "isotope": "139La", "quadrupole_coupling_size_MHz": 13.6, "highest_NQR_line_MHz": 2.9}, "La3": {"Vzz_1e21_V_per_m2": 2.32, "asymmetry": 0.42, "isotope": "139La", "quadrupole_coupling_size_MHz": 11.5, "highest_NQR_line_MHz": 2.43}, "Nb": {"Vzz_1e21_V_per_m2": -7.97, "asymmetry": 0.29, "Vzz_axis": "towards a neighbouring O", "isotope": "93Nb", "quadrupole_coupling_size_MHz": 61.7, "highest_NQR_line_MHz": 10.2}, "O1": {"Vzz_1e21_V_per_m2": -1.93, "asymmetry": 0.96, "isotope": "17O", "quadrupole_coupling_size_MHz": 1.19, "highest_NQR_line_MHz": 0.318}, "O2": {"Vzz_1e21_V_per_m2": 1.97, "asymmetry": 0.49, "isotope": "17O", "quadrupole_coupling_size_MHz": 1.22, "highest_NQR_line_MHz": 0.35}, "O3": {"Vzz_1e21_V_per_m2": -0.63, "asymmetry": 0.17, "isotope": "17O", "quadrupole_coupling_size_MHz": 0.388, "highest_NQR_line_MHz": 0.116}, "O4": {"Vzz_1e21_V_per_m2": 1.48, "asymmetry": 0.99, "isotope": "17O", "quadrupole_coupling_size_MHz": 0.913, "highest_NQR_line_MHz": 0.242}}}, "ground_state": {"method": "r²SCAN", "program": "dft", "energy_above_hull_meV_per_atom": 12, "magnetic_order": "antiferromagnetic"}, "notes_on_the_results": {"notes": ["By Löwdin's projections, Nb's d orbitals hold 3.18 electrons, and dxy + dx²−y² − (dxz + dyz)/2 − dz² is +0.20, with z along the axis of Vzz. These counts move charge from anions to cations, so they compare only between sites with like neighbours, and to about 0.03 electron. A positive imbalance makes Vzz more positive, but uneven p orbitals, which aren't counted, often outweigh it.", "Where the asymmetry is near 1, Vzz's sign and axis say little.", "The remaining notes are on the crystal's structure and ground state.", "Where a spin is spread over several atoms, as here, the gap in r²SCAN was typically about half of HSE06's in our tests."]}, "run_times": {"this_property": ["r²SCAN single point with electric field gradients (38 atoms, 108 k-points, spin-polarised): 3.7 min on 16 vCPUs (Intel Xeon).", "r²SCAN single point (38 atoms, 108 k-points, spin-polarised): 3.4 min on 16 vCPUs (AMD EPYC).", "Together these used 1.9 vCPU-hours."]}}